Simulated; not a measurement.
{"formula": "SrInSi", "space_group": "P6_3/mmc", "property": "plasma frequency and Fermi velocity", "method": {"name": "r²SCAN", "program": "The DFT code and BoltzTraP2 26.3.1", "known_error": "In our tests on 28 metals, its plasma frequencies missed the measured ones by 13% in the median and were mostly too high, most of all in the magnets Fe and FeSn, at 1.7 and 2.6 times the measured."}, "notes": ["BoltzTraP2 interpolated the bands from 340 irreducible k-points. The sums over the Fermi surface are at 300 K, without spin–orbit coupling. The plasma frequency is Drude's, unscreened. All electrons are taken to have one mean free path λ, which isn't calculated. Correlations that make electrons heavier are left out."], "structure": {"cell": {"a": 4.455, "c": 19.257}, "sites": [["Sr", "2a", 0, 0, 0], ["Sr", "2b", 0, 0, 0.25], ["In", "4f", "1/3", "2/3", 0.1416], ["Si", "4f", "1/3", "2/3", 0.6075]], "relaxed_in": "r²SCAN", "starting_structure": "a calculated one from the Alexandria database"}, "values": {"plasma_frequency_eV": 2.45, "rms_fermi_velocity_1e5_m_per_s": 4.57, "resistivity_times_mean_free_path_1e-16_ohm_m2": 38.4, "lowest_plasma_frequency_eV": 1.99, "highest_plasma_frequency_eV": 3.18, "resistivity_times_mean_free_path_along_best_axis_1e-16_ohm_m2": 26.0, "resistivity_times_mean_free_path_along_worst_axis_1e-16_ohm_m2": 50.5}, "ground_state": {"method": "r²SCAN", "program": "dft", "energy_above_hull_meV_per_atom": 76, "magnetic_order": "none"}, "notes_on_the_results": {"notes": ["The plasma frequency is 1.99 eV in the ab plane and 3.18 along c, with a root mean square of 2.45. On their own k-mesh, these sums have 0.30 states per eV and atom at the Fermi level.", "The resistivity times λ is 50.5 × 10⁻¹⁶ Ω m² in the ab plane and 26.0 along c, with a harmonic mean of 38.4."]}, "run_times": {"this_property": ["r²SCAN single point with band energies (12 atoms, 162 k-points, bands at 32 k-points): 23 s on 4 vCPUs (Intel Xeon).", "r²SCAN single point with band energies, 6 runs (12 atoms, 162 k-points): from 11 s (bands at 81 k-points) to 39 s (bands at 144 k-points) on 16 vCPUs (Intel Xeon), summing to 2.5 min.", "BoltzTraP2, band interpolation and Boltzmann transport, 4 runs (12 atoms, 4 bands): from 3 s (32 irreducible k-points) to 3 s (340 irreducible k-points) on 4 vCPUs (AMD EPYC), summing to 12 s.", "Together these used 42 vCPU-minutes."]}}